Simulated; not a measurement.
{"formula": "YAl", "space_group": "Pm-3m", "property": "plasma frequency and Fermi velocity", "method": {"name": "r²SCAN", "program": "The DFT code and BoltzTraP2 26.3.1", "known_error": "In our tests on 28 metals, its plasma frequencies missed the measured ones by 13% in the median and were mostly too high, most of all in the magnets Fe and FeSn, at 1.7 and 2.6 times the measured."}, "notes": ["BoltzTraP2 interpolated the bands from 168 irreducible k-points. The sums over the Fermi surface are at 300 K, without spin–orbit coupling. The plasma frequency is Drude's, unscreened. All electrons are taken to have one mean free path λ, which isn't calculated. Correlations that make electrons heavier are left out.", "The remaining notes are on the crystal's structure and ground state.", "A real form can lie above another if it is made at high pressure or temperature. DFT can also misrank two forms, as r²SCAN puts rutile above anatase, and hcp Co above bcc."], "values": {"plasma_frequency_eV": 3.78, "rms_fermi_velocity_1e5_m_per_s": 6.29, "resistivity_times_mean_free_path_1e-16_ohm_m2": 22.9}, "structure": {"cell": {"a": 3.602}, "sites": [["Y", "1a", 0, 0, 0], ["Al", "1b", 0.5, 0.5, 0.5]], "relaxed_in": "r²SCAN", "starting_structure": "a calculated one from the Materials Project"}, "ground_state": {"method": "r²SCAN", "program": "dft", "energy_above_hull_meV_per_atom": 41, "magnetic_order": "none"}, "notes_on_the_results": {"notes": ["The remaining notes are on the crystal's structure and ground state.", "The crystal lies 41 meV per atom above another structure of this formula, one built by analogy with a form of TbAl, in space group Pbcm."]}, "run_times": {"this_property": ["r²SCAN single point with band energies, 3 runs (2 atoms, 11×11×11 k-mesh): from 5 s (bands at 70 k-points) to 7 s (bands at 320 k-points) on 4 vCPUs (AMD EPYC), summing to 17 s.", "BoltzTraP2, band interpolation and Boltzmann transport, 2 runs (2 atoms, 2 bands): 6 s (70 irreducible k-points) and 6 s (168 irreducible k-points) on 4 vCPUs (Intel Xeon).", "Together these used 1.9 vCPU-minutes."]}}